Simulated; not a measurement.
{"formula": "Ti3V3Sb2", "space_group": "R32", "property": "Mössbauer parameters", "of": {"nucleus": "121Sb"}, "method": {"name": "r²SCAN", "program": "dft", "known_error": "In our tests its isomer shifts missed 16 measured ones by 0.5 mm/s on average, and its quadrupole couplings missed 83 measured ones of various elements, three of them Sb's, by 10% in the median."}, "notes": ["The parameters are for atoms at rest. Velocities are for the γ ray of 37.13 keV. The coupling is eQVzz, for the ground level's tabulated quadrupole moment Q of −543 mb (Stone, IAEA, INDC(NDS)-0833, 2021).", "The hyperfine field rests on the calculated magnetic order, leaves out its orbital and dipolar parts, and isn't given as a value. At Sb in Pd₂MnSb it was 15% too large (Phys. Rev. C 13, OSTI 7362589).", "The isomer shift is against InSb, from the density at the nucleus by a straight line that is fitted to the measured shifts of 16 sites. In our tests that line put InSb itself at +0.47 mm/s, and not at zero. How well it ranks similar crystals hasn't been tested.", "Spin–orbit coupling is left out, which can move the gradients at and beside Sb. In our tests it moved some heavy elements' by next to nothing, and Bi's in Bi₂Se₃ by over half.", "The gradients are those of the magnetic state, whose order, uneven filling of the orbitals or slight distortion can give a site a gradient or an asymmetry that the structure's symmetry forbids.", "Where the asymmetry is near 1, the signs and Vzz's axis say little.", "The remaining notes are on the crystal's structure and ground state.", "r²SCAN can give a metal moments that are too large, or that the real one lacks, and can choose the wrong order."], "caution": "The crystal's structure or ground state is in some doubt; see the notes after the results.", "values": {"sites": {"Sb": {"isomer_shift_mm_per_s": 3.21, "quadrupole_coupling_mm_per_s": -0.23, "Vzz_1e21_V_per_m2": 0.53, "asymmetry": 0.85, "Vzz_axis": "along its bonds to Ti and V", "contact_hyperfine_field_T": null}}}, "structure": {"cell": {"a": 7.208, "c": 8.737}, "sites": [["Ti", "9d", 0.7497, 0, 0], ["V", "9e", 0.2531, 0, 0.5], ["Sb", "6c", 0, 0, 0.2519]], "relaxed_in": "r²SCAN", "starting_structure": "a calculated one from the Open Quantum Materials Database"}, "ground_state": {"method": "r²SCAN", "program": "dft", "energy_above_hull_meV_per_atom": 53, "magnetic_order": "antiferromagnetic"}, "notes_on_the_results": {"notes": ["At Sb the calculation gives a contact hyperfine field of size 0.2 T.", "By Löwdin's projections, Sb's valence shell holds 1.47 s and 3.88 p electrons, of which the p orbital along the axis of Vzz holds 1.29 electrons, and the two across it 1.30 each on average. These counts move charge from anions to cations, so they compare only between sites with like neighbours, and to about 0.03 electron. In our tests an imbalance of under 0.2 electron followed the gradient poorly. In a few test crystals an s electron was worth about −19 mm/s of shift, and a p electron +1.", "The remaining notes are on the crystal's structure and ground state.", "In its magnetic order, a distortion strains the crystal by up to 0.2%, which is averaged out in the structure that is given."]}, "run_times": {"this_property": ["r²SCAN single point with electric field gradients, 2 runs (16 atoms, spin-polarised): 4.3 min (384 k-points) and 7.1 min (784 k-points) on 16 vCPUs (AMD EPYC).", "r²SCAN single point (16 atoms, 432 k-points, spin-polarised): 5.1 min on 16 vCPUs (AMD EPYC).", "Together these used 4.4 vCPU-hours."]}}